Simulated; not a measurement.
{"molecule": "Hf(OiPr)2", "what": "How diisopropoxohafnium ionises, takes up an electron and breaks into ions, in the gas", "formula": "C6H14HfO2", "ligands": {"OiPr": "isopropoxo"}, "about": "Each species is calculated as one molecule in vacuum, in its lowest form found. Molecules are chosen to fill series, and some have never been made.", "series": ["The ions of M(OiPr)2, in the gas", "The ions of HfX2, in the gas", "The ions of Hf(OiPr)ₙ, in the gas", "Ions by the loss of OiPr from M(OiPr)2, in the gas", "Ions by the loss of X from HfX2, in the gas", "Ions by the loss of OiPr from Hf(OiPr)ₙ, in the gas"], "method": {"program": "PySCF 2.15.1, with density fitting. Our own code converges most of its orbitals, by direct minimisation, moves the atoms, and does some of its sums in a faster order.", "structures": "Relaxed in ωB97X-D3(BJ) and def2-TZVP (def2-SVP on C and H past 12 atoms), with core potentials beyond Kr, and with diffuse s and p functions for an anion. Differences of its forces gave the harmonic vibrations. Hirshfeld's charges and spins rest on spherical, spin-restricted Hartree–Fock atoms in their ground configurations, with fractional fillings.", "search": "A neutral's shapes, conformers and spins were searched with the learned potential OrbMol-v2, and then with DFT. Each ion was relaxed in its likely spins, first in def2-SVP, from the neutral's structure, from forms that the potential proposed and, with up to 8 atoms, from stretched and bent ones. It's the lowest form that any start reached, even if its bonds changed. Other isomers weren't searched for, and may lie lower.", "energies": "Differences of single points on those structures, with all electrons and scalar relativity (X2C), in x2c-TZVPPall with diffuse s, p and d functions (on H, x2c-TZVPall with a diffuse s). Each electronic state is the lowest found in ωB97X-D3(BJ), and the other methods start from it. Open shells are unrestricted, and so is a singlet where that was found to lower it. The main method is ωB97M-V, whose VV10 term is added after convergence, and B2GP-PLYP is a double hybrid. Each species has the spin that is lowest in ωB97M-V, unless all three other functionals put another lower. PBE0, and r²SCAN more so, tend to spread a hole or an extra electron too widely, which makes such ions too stable. An anion counts only if it holds its electron, in ωB97M-V and at its own structure, since the energy of one that doesn't depends on the basis.", "shared_terms": "Every method's value includes the same spin–orbit shift, from two-component X2C with Boettger's screening, in a split-valence basis, with 30% exact and 70% non-collinear Slater exchange, whose spin part is scaled where a transition metal's spin would otherwise change. In tests that scaling itself lowered a state by up to 0.14 eV (2% of an ionisation energy), and which states had it isn't recorded. The shift can also miss much of a degenerate level's lowering, which matters most in small radicals of heavy metals. Adiabatic values and thresholds are for 0 K, with the same unscaled zero-point energies. Vertical ones have none. An affinity is positive where the anion lies below the neutral.", "neutrals_whose_search_was_refined_in_PBE0-D3(BJ)_in_dft": ["OiPr"]}, "checks_against_measurements": ["On 24 measured vertical ionisation energies of transition metals' compounds (d⁰ and d¹⁰ halides and oxides, metallocenes and two carbonyls), ωB97M-V is off by a mean of 0.22 eV (2.3%), which passes the limit of 5% that was set beforehand, as do its trends. It had no case like this one, so this counts as unchecked.", "On 23 measured adiabatic ionisation energies of transition metals' compounds (small oxides, carbonyls, Cp compounds and three monofluorides), ωB97M-V is off by a mean of 0.22 eV (2.9%), which passes the limit of 5% that was set beforehand, as do its trends. It had no case like this one, so this counts as unchecked.", "On 36 measured adiabatic electron affinities of transition metals' compounds (mostly oxides and carbonyls, with only two halides), ωB97M-V is off by a mean of 0.20 eV (9.8%), which passes the limit of 12% that was set beforehand, as do its trends. It had no case like this one, so this counts as unchecked.", "On 14 measured vertical detachment energies (two thirds of them of metal halides' closed-shell anions), ωB97M-V is off by a mean of 0.13 eV (2.7%), but that is too few to judge. It gave no value for 1 more. Its mean signed error is -2.0%, and its largest is 0.22 eV. Its differences between related molecules are 17% off, and 5 of the 5 that are clearly not zero have the right sign. The other methods' mean errors are PBE0-D3(BJ) 11.1% on 14, r²SCAN-D4 15.0% on 14, B2GP-PLYP-D3(BJ) 5.4% on 14, CCSD(T) 1.2% on 14.", "On 16 measured thresholds of dissociative ionisation (of halomethanes, three hydrides and three carbonyls), ωB97M-V is off by a mean of 0.25 eV (2.1%), which passes the limit of 3% that was set beforehand, as do its trends. It had no case like this one, so this counts as unchecked.", "Vertical affinities and the other thresholds have no check of their own."], "check_of_the_search": "120 of these molecules, of up to 25 atoms, were drawn at random and calculated again from other starts, with twice the search. Of 63 main-group ones, 59 kept their ionisation energies and adiabatic affinity within 0.05 eV (about 0.5% of an ionisation energy), and in 1 a value changed by over 0.2 eV or only one search found the ion. Of 57 with a transition metal, 54 kept their ionisation energies and adiabatic affinity within 0.05 eV (about 0.5% of an ionisation energy), and in none a value changed by over 0.2 eV or only one search found the ion.", "check_in_a_second_code": "Psi4 1.11 repeated ωB97M-V's single points for 56 small molecules drawn at random, from its own first guess and with no search for the electronic state. Of 99 adiabatic ionisation energies and affinities, 88 agree within 0.02 eV (about 0.2% of an ionisation energy, or 1% of an affinity), and 9 differ by over 0.1 eV. In 8 of those Psi4's total energies are the higher, as they would be if it stopped in a higher state. The median difference is 0.3 meV. ", "ionisation": {"vertical_ionisation_energy": {"eV": {"ωB97M-V": 6.54, "PBE0-D3(BJ)": 6.25, "r²SCAN-D4": 6.07, "B2GP-PLYP-D3(BJ)": 6.34}, "agreement": "They agree on its sign, and span 0.47 eV (7% of ωB97M-V's).", "of_which_eV": {"spin–orbit": 0.0}}, "adiabatic_ionisation_energy": {"eV": {"ωB97M-V": 6.11, "PBE0-D3(BJ)": 5.78, "r²SCAN-D4": 5.54, "B2GP-PLYP-D3(BJ)": 5.93}, "agreement": "They agree on its sign, and span 0.57 eV (9% of ωB97M-V's).", "of_which_eV": {"zero-point": 0.03, "spin–orbit": -0.03}}, "the_ion's_relaxation_from_the_neutral's_structure_in_ωB97M-V_eV": -0.42, "the_orbital_that_is_emptied_in_ωB97M-V": {"percent_on": {"Hf 6s": 68, "Hf 5d": 25}, "rms_radius_Å": 1.9, "without_that_electron_it_is_a": "doublet"}}, "attachment": {"adiabatic_electron_affinity": {"eV": {"ωB97M-V": 0.12, "PBE0-D3(BJ)": 0.25, "r²SCAN-D4": 0.47, "B2GP-PLYP-D3(BJ)": 0.11}, "agreement": "They agree on its sign, and span 0.36 eV (300% of ωB97M-V's).", "of_which_eV": {"zero-point": 0.06, "spin–orbit": 0.07}}, "anion's_vertical_detachment_energy": {"eV": {"ωB97M-V": 0.34, "PBE0-D3(BJ)": 0.53, "r²SCAN-D4": 0.81, "B2GP-PLYP-D3(BJ)": 0.34}, "agreement": "They agree on its sign, and span 0.47 eV (138% of ωB97M-V's).", "of_which_eV": {"spin–orbit": 0.12}}, "the_extra_electron's_orbital_in_the_relaxed_anion_in_ωB97M-V": {"percent_on": {"Hf 5d": 97}, "rms_radius_Å": 1.6, "without_that_electron_it_is_a": "singlet"}, "notes": ["At the neutral's structure, Hf(OiPr)2⁻ isn't bound in these calculations, so no vertical affinity is given."]}, "breaking": {"a_threshold_is": "The least energy that an electron has to bring, for two parts at rest in their lowest forms. An ion can appear later than that, since no barrier or rate of breaking is calculated, and attachment happens only at the molecule's resonances, which aren't calculated either. A negative threshold means that the step gives out energy. To break a bond into neutrals or an ion pair, an electron usually has to excite the molecule first, which can take several eV more than the energy given. Only the breaks that are listed were calculated, and another, such as one within a ligand or the loss of H2 or HX, may need less.", "breaks": [{"parts": [{"species": "Hf(OiPr)", "name": "isopropoxohafnium", "spins": {"Hf(OiPr)": "doublet", "Hf(OiPr)⁺": "singlet"}, "in_ωB97M-V_eV": {"adiabatic ionisation energy": 5.94}, "notes": ["The lowest form found of Hf(OiPr)⁻ doesn't hold its electron in ωB97M-V."]}, {"species": "OiPr", "name": "isopropoxyl radical", "spins": {"OiPr": "doublet", "OiPr⁺": "singlet", "OiPr⁻": "singlet"}, "in_ωB97M-V_eV": {"adiabatic ionisation energy, to OiPr⁺ (rearranged)": 5.56, "adiabatic electron affinity": 1.72}, "notes": ["OiPr⁺ has 1 stretched or broken C–H bond (1.89 Å) and 1 new O–H contact at a bonding distance (0.98 Å).", "In the search's def2-SVP, the lowest form with the neutral's bonds is a triplet 4.2 eV higher, which may not be a minimum."]}], "thresholds": [{"bond dissociation energy at 0 K": "Hf(OiPr)2 → Hf(OiPr) + OiPr", "eV": {"ωB97M-V": 5.22, "PBE0-D3(BJ)": 5.07, "r²SCAN-D4": 4.93, "B2GP-PLYP-D3(BJ)": 5.4}, "agreement": "They agree on its sign, and span 0.47 eV (9% of ωB97M-V's).", "of_which_eV": {"zero-point": -0.09, "spin–orbit": -0.13}}, {"dissociative ionisation": "e⁻ + Hf(OiPr)2 → Hf(OiPr)⁺ + OiPr + 2 e⁻", "eV": {"ωB97M-V": 11.16, "PBE0-D3(BJ)": 11.02, "r²SCAN-D4": 10.86, "B2GP-PLYP-D3(BJ)": 11.25}, "agreement": "They agree on its sign, and span 0.39 eV (3% of ωB97M-V's).", "of_which_eV": {"zero-point": -0.08, "spin–orbit": -0.04}, "dissociation_energy_of_Hf(OiPr)2⁺_into_these_in_ωB97M-V_eV": 5.05}, {"dissociative ionisation": "e⁻ + Hf(OiPr)2 → Hf(OiPr) + OiPr⁺ (rearranged) + 2 e⁻", "eV": {"ωB97M-V": 10.78, "PBE0-D3(BJ)": 10.72, "r²SCAN-D4": 10.61, "B2GP-PLYP-D3(BJ)": 11.0}, "agreement": "They agree on its sign, and span 0.39 eV (4% of ωB97M-V's).", "of_which_eV": {"zero-point": -0.04, "spin–orbit": -0.13}, "dissociation_energy_of_Hf(OiPr)2⁺_into_these_in_ωB97M-V_eV": 4.67}, {"dissociative attachment": "e⁻ + Hf(OiPr)2 → Hf(OiPr) + OiPr⁻", "eV": {"ωB97M-V": 3.5, "PBE0-D3(BJ)": 3.44, "r²SCAN-D4": 3.26, "B2GP-PLYP-D3(BJ)": 3.63}, "agreement": "They agree on its sign, and span 0.37 eV (11% of ωB97M-V's).", "of_which_eV": {"zero-point": -0.15, "spin–orbit": -0.13}, "dissociation_energy_of_Hf(OiPr)2⁻_into_these_in_ωB97M-V_eV": 3.62}, {"ion pair": "e⁻ + Hf(OiPr)2 → Hf(OiPr)⁺ + OiPr⁻ + e⁻", "eV": {"ωB97M-V": 9.44, "PBE0-D3(BJ)": 9.4, "r²SCAN-D4": 9.19, "B2GP-PLYP-D3(BJ)": 9.47}, "agreement": "They agree on its sign, and span 0.28 eV (3% of ωB97M-V's).", "of_which_eV": {"zero-point": -0.13, "spin–orbit": -0.04}}]}], "notes": ["In ωB97M-V the lowest dissociative ionisation here is e⁻ + Hf(OiPr)2 → Hf(OiPr) + OiPr⁺ (rearranged) + 2 e⁻, at 10.78 eV. It's the lowest in the other methods too.", "Of the thresholds given, the lowest whose ion keeps its own bonds is e⁻ + Hf(OiPr)2 → Hf(OiPr)⁺ + OiPr + 2 e⁻, at 11.16 eV."]}, "structures": [{"species": "Hf(OiPr)2", "spin": "singlet", "spins_relaxed": ["singlet", "triplet"], "starts_relaxed": {"by the learned potential": 66, "by DFT": 6}, "in_ωB97X-D3(BJ)": {"parts": [{"part": "Hf", "count": 1, "Hirshfeld_charge_e": 0.38}, {"part": "OiPr", "count": 2, "distances_Å": {"Hf–O": 1.903}, "Hirshfeld_charge_e": -0.19}], "angles_degrees": {"O–Hf–O": [142]}, "zero_point_energy_eV": 5.359, "atoms_Å": "Hf 0.000 0.000 0.000; C -2.652 2.609 1.260; C -2.946 1.360 0.438; C -3.752 0.324 1.215; O -1.734 0.785 -0.004; H -2.052 3.323 0.675; H -3.586 3.106 1.567; H -2.086 2.342 2.168; H -3.515 1.651 -0.464; H -4.728 0.734 1.519; H -3.924 -0.571 0.599; H -3.204 0.020 2.123; C 1.969 -2.334 2.689; C 2.103 -0.851 2.360; C 1.615 0.046 3.492; O 1.385 -0.564 1.178; H 2.311 -2.947 1.842; H 0.916 -2.583 2.895; H 2.570 -2.593 3.575; H 3.166 -0.624 2.157; H 2.198 -0.127 4.411; H 1.711 1.106 3.213; H 0.554 -0.162 3.710"}}, {"species": "Hf(OiPr)2⁺", "spin": "doublet", "⟨S²⟩_in_ωB97M-V": 0.75, "starts_relaxed": {"by the learned potential": 30, "by DFT": 3}, "in_ωB97X-D3(BJ)": {"parts": [{"part": "Hf", "count": 1, "Hirshfeld_charge_e": 1.02, "Hirshfeld_spin": 0.97}, {"part": "OiPr", "count": 2, "distances_Å": {"Hf–O": 1.842}, "Hirshfeld_charge_e": -0.01, "Hirshfeld_spin": 0.02}], "angles_degrees": {"O–Hf–O": [113]}, "zero_point_energy_eV": 5.386, "atoms_Å": "Hf 0.000 0.000 0.000; C -2.655 2.138 1.971; C -2.891 0.838 1.223; C -3.202 -0.345 2.123; O -1.706 0.531 0.449; H -2.408 2.955 1.277; H -3.563 2.422 2.522; H -1.834 2.025 2.698; H -3.692 0.969 0.479; H -4.138 -0.163 2.671; H -3.326 -1.268 1.535; H -2.398 -0.494 2.861; C 0.688 -2.271 3.134; C 1.334 -0.937 2.806; C 0.919 0.194 3.731; O 0.983 -0.578 1.447; H 1.000 -3.048 2.421; H -0.411 -2.186 3.113; H 0.987 -2.593 4.143; H 2.431 -1.038 2.800; H 1.238 -0.027 4.760; H 1.383 1.145 3.427; H -0.177 0.312 3.732"}}, {"species": "Hf(OiPr)2⁻", "spin": "doublet", "⟨S²⟩_in_ωB97M-V": 0.76, "spins_relaxed": ["doublet", "quartet"], "starts_relaxed": {"by the learned potential": 60, "by DFT": 6}, "in_ωB97X-D3(BJ)": {"parts": [{"part": "Hf", "count": 1, "Hirshfeld_charge_e": -0.16, "Hirshfeld_spin": 0.99}, {"part": "OiPr", "count": 2, "distances_Å": {"Hf–O": 1.983}, "Hirshfeld_charge_e": -0.42, "Hirshfeld_spin": 0.01}], "angles_degrees": {"O–Hf–O": [178]}, "zero_point_energy_eV": 5.299, "atoms_Å": "Hf 0.000 0.000 0.000; C -3.020 2.775 -0.571; C -2.927 1.311 -1.015; C -4.082 0.482 -0.443; O -1.711 0.768 -0.645; H -2.178 3.347 -0.993; H -3.968 3.239 -0.898; H -2.952 2.835 0.528; H -3.015 1.289 -2.124; H -5.063 0.875 -0.764; H -3.990 -0.565 -0.774; H -4.036 0.491 0.659; C 2.654 -2.764 1.582; C 2.850 -1.282 1.247; C 3.275 -0.483 2.483; O 1.696 -0.752 0.700; H 2.345 -3.313 0.678; H 1.853 -2.873 2.332; H 3.580 -3.218 1.978; H 3.673 -1.212 0.502; H 4.220 -0.866 2.910; H 3.407 0.577 2.216; H 2.486 -0.540 3.252"}}], "run_times": ["search over shapes, conformers and spins, with the learned potential OrbMol-v2, 2 runs (12 to 23 atoms): 47 to 113 s each on 4 vCPUs (AMD EPYC).", "ωB97X-D3(BJ) relaxations of a neutral species, with its vibrations, and its single points in four functionals and with spin–orbit coupling, and its ions at that structure, its Hartree–Fock orbitals and its dipole in small fields, in PySCF (23 atoms): 1,071 s on 16 vCPUs (AMD EPYC).", "search over the ions' shapes, conformers and spins, with the learned potential OrbMol-v2, 3 runs (11 to 23 atoms): 34 to 114 s each on 4 vCPUs (AMD EPYC, Intel Xeon).", "ωB97X-D3(BJ) relaxations of a cation, with its vibrations, and its single points in four functionals and with spin–orbit coupling, in PySCF (23 atoms): 877 s on 16 vCPUs (AMD EPYC).", "ωB97X-D3(BJ) relaxations of an anion, with its vibrations, and its single points in four functionals and with spin–orbit coupling, in PySCF (23 atoms): 1,697 s on 16 vCPUs (AMD EPYC).", "ωB97X-D3(BJ) relaxations of a neutral species, with its vibrations, and its single points in four functionals and with spin–orbit coupling, and its ions at that structure, its Hartree–Fock orbitals and its dipole in small fields, in PySCF (12 atoms): 1,536 s on 8 vCPUs (AMD EPYC).", "ωB97X-D3(BJ) relaxations of a cation, with its vibrations, and its single points in four functionals and with spin–orbit coupling, in PySCF (12 atoms): 1,084 s on 8 vCPUs (AMD EPYC).", "ωB97X-D3(BJ) relaxations of an anion, in PySCF (12 atoms): 1,709 s on 8 vCPUs (AMD EPYC).", "ωB97X-D3(BJ) relaxations of a neutral species, with its vibrations, and its single points in four functionals and with spin–orbit coupling, and its ions at that structure, its Hartree–Fock orbitals and its dipole in small fields, in PySCF (11 atoms): 657 s on 4 vCPUs (AMD EPYC).", "ωB97X-D3(BJ) relaxations of a cation, with its vibrations, and its single points in four functionals and with spin–orbit coupling, in PySCF (11 atoms): 291 s on 4 vCPUs (AMD EPYC).", "ωB97X-D3(BJ) relaxations of an anion, with its vibrations, and its single points in four functionals and with spin–orbit coupling, in PySCF (11 atoms): 451 s on 4 vCPUs (AMD EPYC)."]}